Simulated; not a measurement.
{"kind": "the pinning of a ferroelectric domain wall by a point defect", "material": "AlN", "phase": "wurtzite (P6₃mc), whose non-polar parent has flat hexagonal layers. That phase is assumed, and needn't be the stable one, nor switch in practice", "condition": "on its own relaxed lattice", "wall": "180° wall on (10-10), the zigzag inversion boundary IDB*", "defect": "Li in place of Al, with a charge of −2", "site": "at (0.333, 0.667, 0) of the non-polar parent's cell", "method": "Plane-wave PAW DFT at 0 K, with no applied field and no zero-point energy, in our DFT code, whose builds are named with the runs below. The main method is r²SCAN+rVV10, on whose forces the structures were relaxed. The periodic cell has 432 sites and two walls, and is 24 Å long. Its vectors are held at the clean cell's, midway through a step. The defect repeats every 12.4 Å along the wall, one to 185 Å², and every energy is for that area. A uniform background balances its charge, with no correction. Its images make a charged sheet, whose field can attract a wall that is more polarisable than a domain. One wall was put at 4 places, 2.7 Å apart. At each, the defect began on its own site, wherever the switching had carried that, and its diffusion wasn't searched. Deep in a domain the defect lies 7.2 Å or more from either wall. Each time DFT relaxed it, the learned potential PET-MAD then relaxed 11 shaken copies, and DFT tried the lowest other forms that it found, and those from the wall's other places, if any. A wall's stated distance leaves out any slide or lean of under a fifth of a step. At its lowest place, the host's moves and any empty site count from a clean cell whose wall lies only about there, which can shift them by 0.1 Å or more. A climbing elastic band joins each place to the next. It began on the clean wall's path, and on another too where PET-MAD found a lower one from other orders of the moving rows. The wall was held flat, so that all the rows of atoms in one plane reverse together, and PET-MAD proposed the band's steps. A wall that moves row by row meets lower barriers. The values in r²SCAN, PBEsol, LDA and HSE06 are single points on the main method's structures, stretched to each one's own lattice, which tend to agree better than separate relaxations would. Our DFT code's energies are on a shifted 2×2×1 k-mesh, at a cutoff of 540 eV (510 in HSE06). Its search for lower electronic states was on for each of those points, which were closed shells, without spin.", "numerical_checks": "For 55 cases in AlN, GaN and ZnO, a cell of 1.5 or 2 times the area, with longer columns, changed 54 bindings by 0.012 eV on average (7% of their mean size, and 0.15 eV at most, though some under 0.04 eV rose by half or more), and one by 0.22 eV, or 46% (GaN's N vacancy with a charge of +3, which took another form in the wider cell). But the barrier through the defect, less the clean wall's, fell in 46 of the 47 that have one, on average by about 100% of its mean size, and in nine enough to change its sign. For three defects in PbTiO₃, at 2.25 times the area, those two changes were 27% and 87%. For six at HfO₂'s Pbca wall, at twice the area, they were 7% and 104%, and for a charged vacancy the second changed sign. At another of HfO₂'s (010) walls three bindings fell by 8 to 38%, most for a charged vacancy that had held the wall partway through a step. So barriers, and such bindings, hold only for the cell that is named. Other walls of fluorites, and the niobates, hadn't been compared so. In 16 cases VASP's bindings on the same structures differed by 4% on average. Three times as many shaken copies changed none of 15 defects in AlN, HfO₂ and PbTiO₃ by over 1 meV, but shakes can miss a lower form altogether. Only fluorites can have had such starts, and the method says if they did. ", "series": ["The 180° wall on (10-10), the zigzag inversion boundary IDB*, in AlN, on its own relaxed lattice, with a defect at (0.333, 0.667, 0) of the non-polar parent's cell, in a supercell of 432 sites, changing the defect", "The 180° wall on (10-10), the zigzag inversion boundary IDB*, in AlN, with Li in place of Al, with a charge of −2, at (0.333, 0.667, 0) of the non-polar parent's cell, changing the cell's width"], "lab_check": "No measured barrier or binding energy was found, nor any directly measured wall energy, so those are unchecked. The main method met five of six marks on walls' structure and gap, which were set beforehand. At GaN's (10-10) wall one domain's Ga layers lie 7.5 pm along c from the other's N layers, against a measured 8 ± 1 (7% less), and the wall expands by 4.7 pm, against 0 ± 4, which is the miss (1.7% of the planes' spacing; Labat et al., doi:10.1021/acsnano.5b03857). That plane is lower than (11-20), as is seen. The gap there is unchanged within 0.4%, where luminescence suggests a fall of 0.55% (arXiv:1607.04036). That met its mark only barely, so small changes of a gap shouldn't be trusted. In GaN with 31% Sc, the steps between facing columns are 2% larger for the metals, and 15% smaller for N, than those imaged in a film that its authors modelled at that share (arXiv:2312.08645).", "frame": "The wall lies in the xy plane, with the domain A above it and B below, and a step moves it upwards, so that B grows. From the non-polar parent, A's cations are shifted against its anions towards +x, and B's towards −x, and at a 90° wall both towards +z as well. A row is a line of atoms along x.", "meanings": "The binding energy is how far the lowest of the wall's places lies below the defect deep in the domain that it prefers. It's about zero or negative for a defect that repels the wall. The highest climb is the largest rise from any place to a later one as the wall passes, where steps beyond those calculated are taken to have the clean barrier.", "binding_energy_eV": {"r²SCAN+rVV10": 0.266, "r²SCAN": 0.259, "PBEsol": 0.26, "LDA": 0.27, "HSE06": 0.267}, "energy_deep_in_B_less_that_deep_in_A_eV": {"r²SCAN+rVV10": 0.0, "r²SCAN": 0.0, "PBEsol": 0.0, "LDA": 0.0, "HSE06": 0.0}, "clean_wall's_barrier_eV": {"r²SCAN+rVV10": 6.034, "r²SCAN": 6.017, "PBEsol": 5.594, "LDA": 5.791, "HSE06": 5.947}, "barrier_of_the_step_through_the_defect_upwards_and_downwards_eV": {"r²SCAN+rVV10": [5.193, 4.733], "r²SCAN": [5.174, 4.718], "PBEsol": [4.834, 4.398], "LDA": [4.972, 4.525], "HSE06": [5.107, 4.649]}, "highest_climb_to_pass_the_defect_upwards_and_downwards_eV": {"r²SCAN+rVV10": [6.3, 6.3], "r²SCAN": [6.276, 6.275], "PBEsol": [5.854, 5.854], "LDA": [6.061, 6.061], "HSE06": [6.214, 6.214]}, "agreement": "The methods agree on the sign of the defect's binding energy to the wall, and span 4% of the largest value. The methods agree on the sign of the barrier of the step through the defect, as the mean of its two directions, less the clean wall's, and span 9% of the largest value. The methods agree on the sign of the highest climb to pass the defect, in the harder direction, less the clean wall's barrier, and span 4% of the largest value.", "as_the_wall_passes": {"states": ["defect deep in A", "wall 3.6 Å below the defect", "top of band 1", "wall 0.9 Å below the defect", "top of band 2", "wall 1.8 Å above the defect", "top of band 3", "wall 4.5 Å above the defect", "defect deep in B"], "energies_eV": {"r²SCAN+rVV10": [0.0, -0.067, 6.008, -0.266, 4.927, 0.194, 5.932, 0.032, 0.0], "r²SCAN": [0.0, -0.068, 5.989, -0.259, 4.915, 0.197, 5.912, 0.032, 0.0], "PBEsol": [0.0, -0.057, 5.566, -0.261, 4.573, 0.175, 5.503, 0.03, 0.0], "LDA": [0.0, -0.058, 5.765, -0.27, 4.702, 0.177, 5.695, 0.031, 0.0], "HSE06": [0.0, -0.064, 5.915, -0.267, 4.84, 0.191, 5.845, 0.031, 0.0]}}, "in_r²SCAN+rVV10": {"clean_wall_energy_mJ_per_m2": 257, "single_domain": {"lattice_Å": {"a": 3.104, "c": 4.973}, "change_of_polarisation_as_the_wall_passes_by_Berry_phases_µC_per_cm2": 269.7}, "deep_in_A": {"Li in place of Al": {"distances_to_the_nearest_counter_ions_Å": [2.02, 2.02, 2.02, 2.05, 3.09], "Bader_charge": 0.87}, "furthest_move_of_a_host_atom": "N, by 0.16 Å"}, "deep_in_B": {"Li in place of Al": {"distances_to_the_nearest_counter_ions_Å": [2.02, 2.02, 2.03, 2.05, 3.09], "Bader_charge": 0.87}, "furthest_move_of_a_host_atom": "N, by 0.16 Å"}, "at_the_lowest_of_the_wall's_places": {"Li in place of Al": {"distances_to_the_nearest_counter_ions_Å": [1.98, 1.98, 2.0, 2.23, 3.03], "Bader_charge": 0.87}, "furthest_move_of_a_host_atom": "N, by 0.29 Å"}}, "from_the_last_filled_level_to_the_first_empty_one_on_the_k-mesh_deep_in_A_deep_in_B_and_at_the_lowest_place_eV": {"about": "The charged sheet bends the bands across this cell, which can narrow these by 1 eV or more, and in a squat cell its images can widen them. So they're neither the crystal's gap nor a lone defect's level.", "r²SCAN+rVV10": [4.12, 4.12, 4.12], "HSE06": [4.88, 4.88, 4.86], "with_the_walls_and_no_defect": {"r²SCAN+rVV10": 5.18, "HSE06": 5.93}}, "structure_in_r²SCAN+rVV10": {"about": "The atoms within 3.9 Å of the defect at the lowest of the wall's places, in Å from it.", "atoms": ["Li 0.000 0.000 0.000", "N -0.566 1.652 0.924", "N -0.566 -1.653 0.924", "N -0.046 -0.001 -2.000", "N 2.229 0.000 -0.080", "Al 1.794 -0.001 -1.855", "Al -2.383 1.547 0.849", "Al -2.383 -1.547 0.849", "N -3.033 0.000 0.006", "Al 0.045 1.550 2.627", "Al 0.045 -1.550 2.626", "Al 2.522 1.541 0.832", "Al 2.522 -1.542 0.832", "Al 0.033 3.081 0.003", "Al 0.033 -3.082 0.003", "Al -0.633 1.534 -2.742", "Al -0.633 -1.536 -2.742", "Al -3.077 -0.001 -1.866", "N -0.542 0.000 3.560", "N -0.068 3.112 -1.894", "N 1.952 1.553 2.656", "N 1.952 -1.553 2.656", "N -0.068 -3.113 -1.894", "N 1.965 3.115 -0.023", "N 1.965 -3.116 -0.023"]}, "run_times": ["r²SCAN+rVV10 relaxation of the unit cell in our DFT code, with starts or steps proposed by the learned potential PET-MAD, and its Berry phases (4 atoms): 26 s on 8 vCPUs (AMD EPYC).", "r²SCAN+rVV10 relaxations and elastic bands of a clean wall in our DFT code, with starts or steps proposed by the learned potential PET-MAD (36 atoms): 259 s on 8 vCPUs (AMD EPYC).", "r²SCAN+rVV10 single points in our DFT code, with a search for lower electronic states (36 atoms): 39 s on 8 vCPUs (AMD EPYC).", "r²SCAN+rVV10 relaxations and elastic bands of the clean wall in the defect's cell, in our DFT code, with starts or steps proposed by the learned potential PET-MAD (432 atoms): 4,038 s on 32 vCPUs (AMD EPYC).", "r²SCAN+rVV10 relaxations of the defect with the wall at one place, in our DFT code, with starts or steps proposed by the learned potential PET-MAD, 6 runs (432 atoms): 354 to 783 s each on 16 vCPUs (AMD EPYC, Intel Xeon).", "r²SCAN+rVV10 relaxations in our DFT code, where the defect's forms at the wall's places differed, from each other's: 6 s on 16 vCPUs (Intel Xeon).", "r²SCAN+rVV10 elastic bands of one step of the wall, in our DFT code, with starts or steps proposed by the learned potential PET-MAD, 3 runs (432 atoms): 4,394 to 11,654 s each on 16 vCPUs (AMD EPYC).", "r²SCAN+rVV10 single points in our DFT code, with a search for lower electronic states, 2 runs (432 atoms): 626 to 2,105 s each on 16 vCPUs (AMD EPYC, AMD EPYC 9755).", "r²SCAN relaxation of the unit cell in our DFT code, with starts or steps proposed by the learned potential PET-MAD, and its Berry phases (4 atoms): 22 s on 8 vCPUs (AMD EPYC).", "r²SCAN single points in our DFT code, with a search for lower electronic states, 2 runs (432 atoms): 438 to 1,533 s each on 16 vCPUs (AMD EPYC, Intel Xeon 6975P-C).", "PBEsol relaxation of the unit cell in our DFT code, with starts or steps proposed by the learned potential PET-MAD, and its Berry phases (4 atoms): 20 s on 8 vCPUs (AMD EPYC).", "PBEsol single points in our DFT code, with a search for lower electronic states, 2 runs (432 atoms): 320 to 1,018 s each on 16 vCPUs (AMD EPYC, Intel Xeon 6975P-C).", "LDA relaxation of the unit cell in our DFT code, with starts or steps proposed by the learned potential PET-MAD, and its Berry phases (4 atoms): 17 s on 8 vCPUs (AMD EPYC).", "LDA single points in our DFT code, with a search for lower electronic states, 2 runs (432 atoms): 318 to 1,519 s each on 16 vCPUs (AMD EPYC, AMD EPYC 9755).", "HSE06 relaxation of the unit cell in our DFT code, with starts or steps proposed by the learned potential PET-MAD (4 atoms): 19 s on 8 vCPUs (AMD EPYC).", "HSE06 single points in our DFT code, with a search for lower electronic states (432 atoms): 184 s on one H200.", "HSE06 single points in our DFT code, with a search for lower electronic states (432 atoms): 340 s on one H100."]}